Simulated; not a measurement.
{"formula": "WMo7", "space_group": "R-3m", "property": "plasma frequency and Fermi velocity", "method": {"name": "r²SCAN", "program": "The DFT code and BoltzTraP2 26.3.1", "known_error": "In our tests on 28 metals, its plasma frequencies missed the measured ones by 13% in the median and were mostly too high, most of all in the magnets Fe and FeSn, at 1.7 and 2.6 times the measured."}, "notes": ["BoltzTraP2 interpolated the bands from 14212 irreducible k-points. The sums over the Fermi surface are at 300 K, without spin–orbit coupling. The plasma frequency is Drude's, unscreened. All electrons are taken to have one mean free path λ, which isn't calculated. Correlations that make electrons heavier are left out."], "caution": "Some of these results are doubtful; see the notes after them.", "structure": {"cell": {"a": 8.918, "c": 10.924}, "sites": [["W", "6c", 0, 0, 0.1252], ["Mo", "6c", 0, 0, 0.3751], ["Mo", "18h", 0.1665, 0.8335, 0.4583], ["Mo", "18h", 0.1666, 0.8334, 0.7083]], "relaxed_in": "r²SCAN", "starting_structure": "a calculated one from the Alexandria database"}, "values": {"plasma_frequency_eV": 7.39, "rms_fermi_velocity_1e5_m_per_s": 7.98, "resistivity_times_mean_free_path_1e-16_ohm_m2": 8.0, "lowest_plasma_frequency_eV": 7.38, "highest_plasma_frequency_eV": 7.41, "resistivity_times_mean_free_path_along_best_axis_1e-16_ohm_m2": 7.93, "resistivity_times_mean_free_path_along_worst_axis_1e-16_ohm_m2": 8.03}, "ground_state": {"method": "r²SCAN", "program": "dft", "energy_above_hull_meV_per_atom": 1, "magnetic_order": "none"}, "notes_on_the_results": {"notes": ["The plasma frequency is 7.38 eV in the ab plane and 7.41 along c, with a root mean square of 7.39. On their own k-mesh, these sums have 0.51 states per eV and atom at the Fermi level.", "The resistivity times λ is 8.03 × 10⁻¹⁶ Ω m² in the ab plane and 7.93 along c, with a harmonic mean of 8.00.", "These figures aren't quite converged: between the two densest k-meshes that were used, the lowest, the middle and the highest plasma frequency differ by 0.27, 0.27 and 0.25 eV, and their root mean square by 4%."]}, "run_times": {"this_property": ["r²SCAN single point with band energies, 39 runs (16 atoms, 196 k-points): from 9 s (bands at 40 k-points) to 69 s (bands at 748 k-points) on 16 vCPUs (AMD EPYC), summing to 27 min.", "BoltzTraP2, band interpolation and Boltzmann transport, 5 runs (16 atoms): from 7 s (12 bands, 40 irreducible k-points) to 24 s (13 bands, 1,782 irreducible k-points) on 4 vCPUs (Intel Xeon), summing to 65 s.", "BoltzTraP2, band interpolation and Boltzmann transport, 2 runs (16 atoms, 13 bands): 2.0 min (4,976 irreducible k-points) and 14 min (14,212 irreducible k-points) on 32 vCPUs.", "Together these used 16 vCPU-hours."]}}